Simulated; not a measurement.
{"formula": "Gd2Si2O7", "space_group": "P2_1/c", "property": "Raman spectrum", "method": {"name": "harmonic modes at Γ, from force constants by displacements in r²SCAN, and Raman tensors by perturbation theory in PBEsol, with Placzek's formula for a powder's areas at 532 nm and 300 K, off resonance", "program": "The DFT code, with our own scripts for the modes, their symmetries and their areas", "known_error": "In our tests on 11 magnets with a gap, ten of them with a U, half of 62 measured Raman lines were met within 1.2%, and nine in ten within 3.8%."}, "notes": ["Strongest means of largest area. Widths aren't calculated, and a narrow line may stand taller.", "At third order the DFT code takes a magnet only in a GGA without a U, whose gap is usually far too narrow, and the response may then be several times too large. So the lines' areas, the permittivity and any longitudinal frequency are unsettled, and nothing that rests on them counts as a value.", "Only a few kinds of bond are examined in naming a mode's motion, so it may also stretch others.", "Scattering by magnons is left out.", "The remaining notes are on the crystal's structure and ground state.", "The measured crystal that matches it was made under high pressure, and may be only metastable at normal pressure.", "A real form can lie above another if it is made at high pressure or temperature. DFT can also misrank two forms, as r²SCAN puts rutile above anatase, and hcp Co above bcc.", "The gap in r²SCAN is typically 20 to 30% too narrow, by our tests.", "r²SCAN can choose the wrong magnetic order, or give one to a crystal that really has none."], "caution": "Some of these results are doubtful; see the notes after them.", "values": {"lines_allowed_by_symmetry": 66, "strongest_line_cm-1": null, "strongest_line_percent_of_area": null, "strongest_line_efficiency_1e-9_per_cm_per_sr": null, "total_efficiency_1e-9_per_cm_per_sr": null, "lines": [{"frequency_cm-1": 62, "symmetry": "Ag", "area_percent_of_strongest": null, "kinetic_energy_and_motion": "Gd 83%"}, {"frequency_cm-1": 73, "symmetry": "Bg", "area_percent_of_strongest": null, "kinetic_energy_and_motion": "Gd 89%"}, {"frequency_cm-1": 77, "symmetry": "Bg", "area_percent_of_strongest": null, "kinetic_energy_and_motion": "Gd 80%"}, {"frequency_cm-1": 83, "symmetry": "Ag", "area_percent_of_strongest": null, "kinetic_energy_and_motion": "Gd 91%"}, {"frequency_cm-1": 97, "symmetry": "Ag", "area_percent_of_strongest": null, "kinetic_energy_and_motion": "Gd 81%"}, {"frequency_cm-1": 101, "symmetry": "Bg", "area_percent_of_strongest": null, "kinetic_energy_and_motion": "Gd 91%"}, {"frequency_cm-1": 107, "symmetry": "Ag", "area_percent_of_strongest": null, "kinetic_energy_and_motion": "Gd 85%"}, {"frequency_cm-1": 118, "symmetry": "Bg", "area_percent_of_strongest": null, "kinetic_energy_and_motion": "Gd 90%"}, {"frequency_cm-1": 118, "symmetry": "Ag", "area_percent_of_strongest": null, "kinetic_energy_and_motion": "Gd 85%"}, {"frequency_cm-1": 140, "symmetry": "Ag", "area_percent_of_strongest": null, "kinetic_energy_and_motion": "Gd 74%, O 19%"}, {"frequency_cm-1": 142, "symmetry": "Bg", "area_percent_of_strongest": null, "kinetic_energy_and_motion": "Gd 81%"}, {"frequency_cm-1": 150, "symmetry": "Bg", "area_percent_of_strongest": null, "kinetic_energy_and_motion": "Gd 85%"}, {"frequency_cm-1": 170, "symmetry": "Bg", "area_percent_of_strongest": null, "kinetic_energy_and_motion": "O 71%, Si 18%"}, {"frequency_cm-1": 171, "symmetry": "Ag", "area_percent_of_strongest": null, "kinetic_energy_and_motion": "O 60%, Gd 29%"}, {"frequency_cm-1": 193, "symmetry": "Ag", "area_percent_of_strongest": null, "kinetic_energy_and_motion": "O 64%, Gd 23%; stretches Gd–O"}, {"frequency_cm-1": 197, "symmetry": "Bg", "area_percent_of_strongest": null, "kinetic_energy_and_motion": "O 64%, Si 20%, Gd 16%; stretches Gd–O"}, {"frequency_cm-1": 208, "symmetry": "Ag", "area_percent_of_strongest": null, "kinetic_energy_and_motion": "O 56%, Si 29%; shifts Si₂O₇ groups"}, {"frequency_cm-1": 213, "symmetry": "Bg", "area_percent_of_strongest": null, "kinetic_energy_and_motion": "O 69%, Si 23%; shifts Si₂O₇ groups"}, {"frequency_cm-1": 232, "symmetry": "Ag", "area_percent_of_strongest": null, "kinetic_energy_and_motion": "O 68%, Si 23%"}, {"frequency_cm-1": 238, "symmetry": "Bg", "area_percent_of_strongest": null, "kinetic_energy_and_motion": "O 71%, Si 22%"}, {"frequency_cm-1": 241, "symmetry": "Ag", "area_percent_of_strongest": null, "kinetic_energy_and_motion": "O 74%, Si 19%; stretches Gd–O"}, {"frequency_cm-1": 252, "symmetry": "Bg", "area_percent_of_strongest": null, "kinetic_energy_and_motion": "O 77%, Si 17%"}, {"frequency_cm-1": 256, "symmetry": "Ag", "area_percent_of_strongest": null, "kinetic_energy_and_motion": "O 84%; bends Si₂O₇ groups"}, {"frequency_cm-1": 272, "symmetry": "Bg", "area_percent_of_strongest": null, "kinetic_energy_and_motion": "O 87%; stretches Gd–O"}, {"frequency_cm-1": 280, "symmetry": "Bg", "area_percent_of_strongest": null, "kinetic_energy_and_motion": "O 68%, Si 23%; bends Si₂O₇ groups"}, {"frequency_cm-1": 282, "symmetry": "Ag", "area_percent_of_strongest": null, "kinetic_energy_and_motion": "O 79%, Si 19%"}, {"frequency_cm-1": 286, "symmetry": "Ag", "area_percent_of_strongest": null, "kinetic_energy_and_motion": "O 91%; turns Si₂O₇ groups"}, {"frequency_cm-1": 292, "symmetry": "Bg", "area_percent_of_strongest": null, "kinetic_energy_and_motion": "O 83%; stretches Gd–O"}, {"frequency_cm-1": 303, "symmetry": "Bg", "area_percent_of_strongest": null, "kinetic_energy_and_motion": "O 82%, Si 15%; bends Si₂O₇ groups"}, {"frequency_cm-1": 324, "symmetry": "Ag", "area_percent_of_strongest": null, "kinetic_energy_and_motion": "O 90%; bends Si₂O₇ groups"}, {"frequency_cm-1": 348, "symmetry": "Bg", "area_percent_of_strongest": null, "kinetic_energy_and_motion": "O 88%; bends Si₂O₇ groups"}, {"frequency_cm-1": 351, "symmetry": "Ag", "area_percent_of_strongest": null, "kinetic_energy_and_motion": "O 86%; bends Si₂O₇ groups"}, {"frequency_cm-1": 365, "symmetry": "Bg", "area_percent_of_strongest": null, "kinetic_energy_and_motion": "O 88%; bends Si₂O₇ groups"}, {"frequency_cm-1": 371, "symmetry": "Ag", "area_percent_of_strongest": null, "kinetic_energy_and_motion": "O 83%, Si 16%; bends Si₂O₇ groups"}, {"frequency_cm-1": 373, "symmetry": "Ag", "area_percent_of_strongest": null, "kinetic_energy_and_motion": "O 93%; bends Si₂O₇ groups"}, {"frequency_cm-1": 394, "symmetry": "Bg", "area_percent_of_strongest": null, "kinetic_energy_and_motion": "O 88%; bends Si₂O₇ groups"}, {"frequency_cm-1": 416, "symmetry": "Ag", "area_percent_of_strongest": null, "kinetic_energy_and_motion": "O 98%; bends Si₂O₇ groups"}, {"frequency_cm-1": 430, "symmetry": "Bg", "area_percent_of_strongest": null, "kinetic_energy_and_motion": "O 83%, Si 16%; bends Si₂O₇ groups"}, {"frequency_cm-1": 437, "symmetry": "Ag", "area_percent_of_strongest": null, "kinetic_energy_and_motion": "O 75%, Si 24%; bends Si₂O₇ groups"}, {"frequency_cm-1": 459, "symmetry": "Bg", "area_percent_of_strongest": null, "kinetic_energy_and_motion": "O 90%; bends Si₂O₇ groups"}, {"frequency_cm-1": 466, "symmetry": "Ag", "area_percent_of_strongest": null, "kinetic_energy_and_motion": "O 80%, Si 19%; bends Si₂O₇ groups"}, {"frequency_cm-1": 489, "symmetry": "Bg", "area_percent_of_strongest": null, "kinetic_energy_and_motion": "O 71%, Si 28%; bends Si₂O₇ groups"}, {"frequency_cm-1": 495, "symmetry": "Bg", "area_percent_of_strongest": null, "kinetic_energy_and_motion": "O 89%; bends Si₂O₇ groups"}, {"frequency_cm-1": 509, "symmetry": "Ag", "area_percent_of_strongest": null, "kinetic_energy_and_motion": "O 81%, Si 18%; bends Si₂O₇ groups"}, {"frequency_cm-1": 521, "symmetry": "Ag", "area_percent_of_strongest": null, "kinetic_energy_and_motion": "O 76%, Si 23%; bends Si₂O₇ groups"}, {"frequency_cm-1": 533, "symmetry": "Bg", "area_percent_of_strongest": null, "kinetic_energy_and_motion": "O 77%, Si 22%; bends Si₂O₇ groups"}, {"frequency_cm-1": 540, "symmetry": "Bg", "area_percent_of_strongest": null, "kinetic_energy_and_motion": "O 81%, Si 18%; bends Si₂O₇ groups"}, {"frequency_cm-1": 544, "symmetry": "Ag", "area_percent_of_strongest": null, "kinetic_energy_and_motion": "O 75%, Si 24%; bends Si₂O₇ groups"}, {"frequency_cm-1": 570, "symmetry": "Ag", "area_percent_of_strongest": null, "kinetic_energy_and_motion": "O 86%; bends Si₂O₇ groups"}, {"frequency_cm-1": 570, "symmetry": "Bg", "area_percent_of_strongest": null, "kinetic_energy_and_motion": "O 83%, Si 17%; bends Si₂O₇ groups"}, {"frequency_cm-1": 727, "symmetry": "Ag", "area_percent_of_strongest": null, "kinetic_energy_and_motion": "O 68%, Si 32%; stretches Si–O symmetrically"}, {"frequency_cm-1": 732, "symmetry": "Bg", "area_percent_of_strongest": null, "kinetic_energy_and_motion": "O 68%, Si 32%; stretches Si–O symmetrically"}, {"frequency_cm-1": 841, "symmetry": "Ag", "area_percent_of_strongest": null, "kinetic_energy_and_motion": "O 84%, Si 16%; stretches Si–O"}, {"frequency_cm-1": 841, "symmetry": "Bg", "area_percent_of_strongest": null, "kinetic_energy_and_motion": "O 87%; stretches Si–O"}, {"frequency_cm-1": 895, "symmetry": "Bg", "area_percent_of_strongest": null, "kinetic_energy_and_motion": "O 63%, Si 37%; stretches Si–O antisymmetrically"}, {"frequency_cm-1": 896, "symmetry": "Ag", "area_percent_of_strongest": null, "kinetic_energy_and_motion": "O 60%, Si 40%; stretches Si–O antisymmetrically"}, {"frequency_cm-1": 904, "symmetry": "Ag", "area_percent_of_strongest": null, "kinetic_energy_and_motion": "O 63%, Si 37%; stretches Si–O antisymmetrically"}, {"frequency_cm-1": 910, "symmetry": "Bg", "area_percent_of_strongest": null, "kinetic_energy_and_motion": "O 58%, Si 41%; stretches Si–O antisymmetrically"}, {"frequency_cm-1": 934, "symmetry": "Ag", "area_percent_of_strongest": null, "kinetic_energy_and_motion": "O 65%, Si 35%; stretches Si–O"}, {"frequency_cm-1": 939, "symmetry": "Bg", "area_percent_of_strongest": null, "kinetic_energy_and_motion": "O 68%, Si 32%; stretches Si–O"}, {"frequency_cm-1": 942, "symmetry": "Ag", "area_percent_of_strongest": null, "kinetic_energy_and_motion": "O 81%, Si 19%; stretches Si–O antisymmetrically"}, {"frequency_cm-1": 946, "symmetry": "Bg", "area_percent_of_strongest": null, "kinetic_energy_and_motion": "O 77%, Si 23%; stretches Si–O antisymmetrically"}, {"frequency_cm-1": 963, "symmetry": "Ag", "area_percent_of_strongest": null, "kinetic_energy_and_motion": "O 56%, Si 44%; stretches Si–O antisymmetrically"}, {"frequency_cm-1": 983, "symmetry": "Ag", "area_percent_of_strongest": null, "kinetic_energy_and_motion": "O 54%, Si 46%; stretches Si–O antisymmetrically"}, {"frequency_cm-1": 985, "symmetry": "Bg", "area_percent_of_strongest": null, "kinetic_energy_and_motion": "O 57%, Si 43%; stretches Si–O antisymmetrically"}, {"frequency_cm-1": 1006, "symmetry": "Bg", "area_percent_of_strongest": null, "kinetic_energy_and_motion": "O 53%, Si 47%; stretches Si–O antisymmetrically"}], "optical_modes_by_where_symmetry_allows_them": {"Raman": "33Ag + 33Bg", "infrared": "32Au + 31Bu"}, "mean_electronic_permittivity_in_PBEsol": null}, "structure": {"cell": {"a": 6.561, "b": 6.658, "c": 12.551, "beta": 107.79}, "sites": [["Gd", "4e", 0.0284, 0.1084, 0.3624], ["Gd", "4e", 0.3483, 0.1783, 0.1545], ["Si", "4e", 0.2098, 0.5766, 0.3894], ["Si", "4e", 0.3967, 0.674, 0.085], ["O", "4e", 0.0033, 0.7217, 0.3328], ["O", "4e", 0.1619, 0.108, 0.9601], ["O", "4e", 0.2241, 0.0113, 0.5487], ["O", "4e", 0.2901, 0.6685, 0.6505], ["O", "4e", 0.2972, 0.5092, 0.2873], ["O", "4e", 0.3742, 0.0901, 0.341], ["O", "4e", 0.4074, 0.7167, 0.4683]], "relaxed_in": "r²SCAN", "starting_structure": "a measured one from the Crystallography Open Database"}, "ground_state": {"method": "r²SCAN", "program": "dft", "energy_above_hull_meV_per_atom": 12, "magnetic_order": "ferrimagnetic", "kind_of_order_is_decided_in_this_method": false}, "notes_on_the_results": {"notes": ["By the unsettled areas, the line of largest area, at 934 cm⁻¹ and of symmetry Ag, has an efficiency of 32.6 × 10⁻⁹ per cm and steradian, and 9% of the area of all the lines. Together, they have 348 × 10⁻⁹ per cm and steradian.", "The line at 62 cm⁻¹ is 92% as strong as the strongest, so a small error could make them change places.", "In the vibration at 934 cm⁻¹, with the largest move of an atom taken as 0.1 Å, the first-order changes of length include −0.08 to +0.16 Å for Si–O (1.60 to 1.66 Å long, and changing most at 1.62) and −0.06 to +0.03 Å for Gd–O (2.28 to 2.60 Å long, and changing most at 2.34).", "For the three strongest lines by the unsettled areas, the sites with at least 15% of the kinetic energy are: O4 (33%) and Si2 (27%) in the Ag line at 934 cm⁻¹; Gd2 (75%) in the Ag line at 62 cm⁻¹; O7 (36%), Si1 (16%) and Si2 (16%) in the Ag line at 727 cm⁻¹. An element's sites are numbered in the structure's order.", "With a least direct gap of only 3.01 eV in PBEsol, the Raman strengths are rough, and in our test a gap of 1.2 eV gave ZnO the wrong strongest line. They grow fast as a gap narrows, so any error in the gap shows in them, and a laser of 2.33 eV that is near the real gap, or above it, gives other strengths, by resonance.", "A separate calculation of its harmonic spectrum, by frozen waves, found no imaginary mode at its own wavevectors.", "The remaining notes are on the crystal's structure and ground state.", "The crystal lies 12 meV per atom above another structure of this formula, a measured one (COD 8103805) in space group P-1.", "The magnetic order is undecided, since the lowest states are too close to rank with confidence. Its opposed Gd moments are equal, as in an antiferromagnet, and it counts as ferrimagnetic only because no symmetry relates their sites."]}, "run_times": {"this_property": ["r²SCAN finite-difference Γ-point phonons with their ground state (44 atoms, 24 k-points, spin-polarised): 47 min on 16 vCPUs (AMD EPYC).", "PBEsol single point, 2 runs (44 atoms, spin-polarised): 15 s (24 k-points) and 29 s (72 k-points) on 16 vCPUs (Intel Xeon).", "PBEsol DFPT Raman tensors and χ⁽²⁾ with their ground state (44 atoms, 18 k-points, 32-point k-mesh for the field's response in a reduced basis, spin-polarised): 25 min on 32 vCPUs (Intel Xeon).", "PBEsol single point with band energies, 3 runs (44 atoms, 72 k-points, spin-polarised): from 34 s (bands at 20 k-points) to 60 s (bands at 17 k-points) on 16 vCPUs (Intel Xeon), summing to 2.4 min.", "Together these used 27 vCPU-hours."]}}